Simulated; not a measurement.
{"material": "amorphous Hf₇₀Al₂₂Zr₈ oxide", "nominal_atomic_percent": {"Al": 7.61, "Hf": 24.22, "O": 65.4, "Zr": 2.77}, "how_its_cells_were_made": "The learned potential PET-MAD-S 1.6 cooled 6 melts of about 100 atoms (starting temperature 4000 to 4500 K) at 88 to 270 K/ps, with its pressure corrected to DFT's, to 45% of their starting temperature, and then to 300 K in a few ps. VASP, in r²SCAN+rVV10 without spin, then relaxed each glass's atoms and volume at 0 K. Springs kept the hot anions from pairing. So fast a quench leaves more disorder than a real glass has, and the composition may really crystallise or unmix.", "cells": 6, "density": {"method": "The volume that VASP's r²SCAN+rVV10 gave after the learned potential's quench.", "known_error": "It was 4% from the measured density (root mean square) in 45 oxide glasses and dense films.", "g_per_cm3": 8.01}, "thermal_conductivity": {"method": "Calculated by the harmonic theory of Allen and Feldman, in r²SCAN+rVV10 without spin, by our plane-wave PAW DFT code. That relaxed each cell's atoms again at its volume, to 0.003 eV/Å, and found its force constants by perturbation theory, at 500 eV and Γ. They were interpolated to 4×4×4 wavevectors, with the long-ranged forces of the Born charges. A mode's diffusivity sums its couplings to the others by the heat flux, and we gave that sum's delta function a Gaussian's standard deviation of 1.2 to 1.3 meV, which is four spacings of the lower half of the modes. The modes have Bose–Einstein statistics, and the structure is frozen at every temperature. Anharmonicity, the long free paths of sound waves, any electrons' heat and a film's interfaces are left out.", "known_error": "It usually reads low, and it failed its check on films. For about 55 bulk oxide glasses at room temperature, it gave a median 0.8 of the measured value, and 0.65 to 1.1 for eight in ten. About a quarter of those were measured as diffusivities, which we multiplied by our own heat capacities. For 19 oxide and nitride films the median was 0.8 too, but that range was 0.5 to 1.6, and it predicted the changes between one laboratory's films no better than assuming none. In–Zn and In–Ga–Zn oxides read 0.45 to 0.75, and no oxide of Hf or Zr could be checked. Other temperatures are nearly unchecked, and the cold values can be much lower still, as Si₃N₄'s was at 100 K.", "numerical_tests": "In tests on three to fourteen oxide cells each, other k-points, a higher cutoff or HSE06 moved the value at 300 K by under 2%. Twice the atoms moved Al₂O₃'s by 2%, and SiO₂'s by −1 ± 8%. VASP's force constants, with our own sum, agreed within 3% in two cells.", "at_300_k_w_per_m_k": 0.821, "its_standard_error_over_the_cells": 0.01, "by_cell_at_300_k_w_per_m_k": {"1": 0.784, "2": 0.833, "3": 0.812, "4": 0.858, "5": 0.814, "6": 0.824}, "thermal_diffusivity_at_300_k_mm2_per_s": 0.325, "by_temperature_w_per_m_k": {"100 K": 0.375, "150 K": 0.533, "200 K": 0.659, "250 K": 0.752, "300 K": 0.821, "400 K": 0.908, "500 K": 0.957, "600 K": 0.987}}, "minimum_thermal_conductivity": {"method": "Cahill and Pohl's formula, for comparison, with the speeds of sound from Voigt's averages of VASP's r²SCAN+rVV10 elastic constants. For those a learned potential proposed how the ions follow a strain.", "known_error": "For about 75 oxides and nitrides, the value at 300 K was a median 1.0 times the measured one, and 0.7 to 1.6 for eight in ten. Such cells' Young's moduli average about a fifth under the measured ones, so the speeds are probably a tenth low.", "longitudinal_and_transverse_speeds_km_per_s": [5.08, 2.66], "at_300_k_w_per_m_k": 0.98, "at_high_temperature_w_per_m_k": 1.1}, "thermodynamics": {"method": "Our harmonic sums over the same r²SCAN+rVV10 modes of our DFT code, at constant volume.", "known_error": "They weren't checked against measurements. They leave out anharmonicity, expansion, the glass transition and the configurational entropy.", "heat_capacity_j_per_g_k": {"100 K": 0.124, "150 K": 0.19, "200 K": 0.243, "250 K": 0.284, "300 K": 0.315, "400 K": 0.355, "500 K": 0.378, "600 K": 0.392}, "vibrational_entropy_at_300_k_j_per_k_and_mole_of_atoms": 18.7, "zero_point_energy_mev_per_atom": 72.2}, "vibrations": {"method": "Our sums over the same harmonic r²SCAN+rVV10 modes and Allen–Feldman diffusivities of our DFT code, with the cells pooled. A participation ratio is 1 where all atoms share a mode's energy equally.", "known_error": "They weren't checked against measurements. In four cells of various glasses, VASP's wavenumbers agreed within about 5 cm⁻¹ (root mean square). So small a cell describes the lowest band poorly, and overstates a localised mode's participation ratio.", "columns": ["per cent of the modes", "their mean diffusivity in mm²/s", "per cent of the conductivity at 300 K", "their mean participation ratio at Γ", "per cent of the infrared intensity at Γ, by the Born charges of every cell"], "by_wavenumber_per_cm": {"0 to 50": [1.5, 0.834, 5.2, 0.15, 0.1], "50 to 100": [7.0, 0.483, 13.9, 0.21, 0.6], "100 to 150": [8.9, 0.373, 13.5, 0.23, 1.1], "150 to 200": [8.2, 0.304, 9.8, 0.31, 2.5], "200 to 250": [7.7, 0.26, 7.6, 0.36, 5.1], "250 to 300": [7.0, 0.268, 6.8, 0.35, 9.9], "300 to 350": [7.1, 0.296, 7.2, 0.37, 12.8], "350 to 400": [6.7, 0.313, 6.7, 0.36, 10.9], "400 to 450": [7.0, 0.316, 6.6, 0.36, 12.2], "450 to 500": [7.1, 0.31, 6.1, 0.34, 10.3], "500 to 550": [6.9, 0.281, 4.9, 0.33, 9.9], "550 to 600": [5.8, 0.272, 3.6, 0.31, 7.2], "600 to 650": [4.4, 0.278, 2.5, 0.29, 5.3], "650 to 700": [3.8, 0.302, 2.2, 0.3, 3.1], "700 to 750": [3.6, 0.266, 1.6, 0.25, 2.7], "750 to 800": [3.6, 0.216, 1.1, 0.2, 2.6], "800 to 850": [2.2, 0.156, 0.4, 0.12, 1.7], "850 to 900": [1.2, 0.098, 0.1, 0.05, 1.3], "900 to 950": [0.4, 0.08, 0.0, 0.03, 0.7], "950 to 1000": [0.1, 0.059, 0.0, 0.02, 0.2]}}, "dielectric_response": {"method": "Perturbation theory in r²SCAN+rVV10 by our DFT code, on a shifted 2×2×2 mesh, with the ions' part from the harmonic modes at Γ. One soft mode can dominate that part in a cell, so these are medians over every cell.", "known_error": "These weren't themselves checked against measurements. In 356 oxide cells both constants were a median 2% above those of a method in VASP, whose static constant erred by about 25% against measured oxides. That one was 1.6 to 1.8 times too high for five of nine films with much La or Zr, and only 0.4 to 0.6 of the four highest measured constants, those of Nb₂O₅, SrTa₂O₆, LaLuO₃ and a bismuth borate.", "electronic_dielectric_constant": 4.08, "static_dielectric_constant": 16.8, "mean_born_charges_e": {"Al": 3.01, "Hf": 4.9, "O": -2.37, "Zr": 5.08}}, "notes_on_the_results": {"remarks": ["1 of the 6 melts showed Bragg peaks at first, and ended amorphous only when cooled again, faster."]}, "run_times": ["r²SCAN+rVV10 relaxation, perturbation theory with a field and Allen–Feldman sums in our DFT code, 6 runs (96 to 101 atoms): 608 to 742 s each on 16 vCPUs (AMD EPYC)."]}